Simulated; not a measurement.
{"fragment": "CHCHCHCCCHO", "formula": "C6H4O", "face": "Ru(10-11)", "about": "Part of a network of reactions for the thermal atomic layer deposition of Ru on itself. The slab was cut from the crystal at rev-vdW-DF2's lattice (a = 2.711, c = 4.276 Å), and is 6.5 Å thick, with its lowest 50% of atoms held. In rev-vdW-DF2 its surface energy is 10% above that of the lowest face that was tried, (0001). In rev-vdW-DF2's tests of this slab with Cl, CO and an adatom, a finer k-mesh than the energies' moved an energy of adsorption by up to 0.02 eV (1.0%), a wider cell (where the site was the same) by 0.008 eV (0.4%), and more held layers by 0.09 eV (4.8%), where the percentages are of those energies' mean size.", "method": "Plane-wave PAW DFT. rev-vdW-DF2 made the structures and vibrations, from starts that learned potentials proposed, and r²SCAN+rVV10, optB88-vdW and RPBE are single points on those structures. optB88-vdW is close kin to rev-vdW-DF2, so their agreement shows little, and RPBE has no dispersion, so it binds large fragments too weakly. A star marks what is adsorbed. Each fragment is alone in its cell on a clean face, where a film that grows is crowded and rough. Energies are electronic, with no zero-point energy unless they say so. The slab is Ru56, with its lowest 28 atoms held, in a cell of 0.93 nm² by 22.5 Å, with a dipole correction. Its k-mesh is 2×2 shifted for structures and 3×3 for energies, which are extrapolated from a Gaussian smearing of 0.2 eV. Each energy had a search for lower electronic states. rev-vdW-DF2's also tested for a magnet, and the other methods have spin only where it found one. Free molecules and solids were relaxed in rev-vdW-DF2 too, in cells and meshes of their own, and each method has one cutoff for them and the slab. Atoms count as bonded within 1.22 times the sum of their covalent radii plus 0.1 Å, and hollows of different stacking aren't told apart. Wavenumbers are with the slab held still, so by the reduced mass the stretch of a bond to one of its atoms is too low, by up to about half where that atom is much the lighter.", "search": "The learned potential PET-MAD relaxed 112 starts, which were made by docking it at random sites. It then tried 96 changes to the lowest. Another learned potential relaxed 144 more starts. DFT relaxed 5 of the proposed structures.", "known_errors": ["Against 9 binding energies of H, O and small molecules on Ru, Rh and Ir, derived from measurements, the mean absolute error was 0.33 eV (29% of the mean size) in rev-vdW-DF2, 0.49 (43%) in r²SCAN+rVV10, 0.33 (29%) in optB88-vdW and 0.29 (25%) in RPBE. In rev-vdW-DF2, all of them were too strong. RPBE's error is mostly that of NH₃ and two alkanes, which it binds too weakly or not at all. In rev-vdW-DF2, 7 differences between them of over 0.2 eV (0.61 on average) were 25% off, and 100% had the right sign. So rev-vdW-DF2 missed our pass mark (0.2 eV and 25%, with differences under 50% off and 85% right in sign). Trends between faces are barely tested. No measured case had a halogen, a precursor or a large ligand, or was on Mo or a compound.", "A random 75 early fragments were searched again, about three times as hard and from another seed. In rev-vdW-DF2 that found a state over 0.1 eV lower (3% of a mean formation energy) in 6 of them, by at most 0.8 eV. The larger ones among them had had about 50 to 65 starts on PET-MAD, where later ones have 112."], "first_starts_that_became_something_else_on_PET-MAD": {"CCHCHCCCHO* + H*": 3, "CHCHCCCCHO* + H*": 2, "cyclo[C(CHO)CCHCHCH]*": 2, "cyclo[C(CCHO)CCHCH]* + H*": 1, "others": 1}, "formation_energy_eV": {"reaction": "6 CH4(g) + H2O(g) → CHCHCHCCCHO* + 11 H2(g)", "rev-vdW-DF2": 4.76, "r²SCAN+rVV10": 5.44, "optB88-vdW": 4.91, "RPBE": 7.35, "range": "2.59 eV, 46% of their mean size (0.68 eV without RPBE)", "signs": "agree"}, "in_rev-vdW-DF2": {"bonded": "C to 3 Ru; C to 1 Ru (×2); C to 2 Ru (×2); O to 1 Ru", "bonds_to_the_slab_Å": {"C1–Ru(s)": [2.06, 2.15, 2.23], "C3–Ru(s)": [2.31], "C5–Ru(s)": [2.25], "C7–Ru(s)": [2.08, 2.13], "C8–Ru(s)": [2.15, 2.17], "O11–Ru(s)": [2.07]}, "own_bonds_Å": {"C1–C3": 1.44, "C3–C5": 1.46, "C5–C7": 1.43, "C7–C8": 1.44, "C8–C9": 1.42, "C9–O11": 1.29}, "bader_charge_e": -1.25, "bader_charges_e": {"C1": -0.41, "C3": -0.07, "C5": -0.09, "C7": -0.27, "C8": -0.28, "C9": 0.74, "O11": -1.06}, "work_function_eV": {"clean": 5.2, "with_it": 4.49}, "d_band_centre_of_the_bonded_atoms_when_clean_eV": -1.38, "largest_move_of_a_slab_atom_Å": 0.13, "wavenumbers_cm-1": "96 157 224 252 287 309 326 345 381 424 459 490 527 610 657 735 786 844 873 928 965 1052 1124 1154 1254 1272 1321 1368 1434 2551 2950 3034 3049", "poses_and_their_eV_above_it_on_the_structures_mesh": [["C to 3 Ru; C to 1 Ru (×2); C to 2 Ru (×2); O to 1 Ru", 0.0], ["C to 2 Ru (×3); C to 1 Ru (×3); O to 2 Ru", 0.27], ["C to 3 Ru; C to 1 Ru (×3); C to 2 Ru (×2); O to 1 Ru", 0.39], ["C to 2 Ru (×3); C to 1 Ru (×2); O to 1 Ru", 0.54]], "structure_Å": "C1 0.00 0.00 1.34; H2 -0.67 0.82 1.77; C3 -0.03 -1.27 2.01; H4 -0.86 -1.57 2.66; C5 1.27 -1.94 2.13; H6 1.43 -2.71 2.89; C7 2.33 -1.28 1.43; C8 3.76 -1.32 1.36; C9 4.75 -1.31 2.37; H10 4.48 -1.30 3.44; O11 6.01 -1.31 2.11; Ru(s) -0.65 1.44 -0.23; Ru(s) -0.63 -1.33 -0.22; Ru(s) 1.63 0.14 0.08; Ru(s) 1.61 -2.74 0.06; Ru(s) 4.25 -2.63 -0.27; Ru(s) 4.25 0.03 -0.27; Ru(s) 6.49 -1.31 0.10"}, "run_times": ["a search for a fragment's poses with the learned potential PET-MAD (67 atoms): 477 s on 16 vCPUs (AMD EPYC).", "relaxations with a learned potential, and not DFT (67 atoms): 8 s on one shared H100.", "rev-vdW-DF2 relaxation of a slab, 6 runs (56 to 67 atoms): 27 to 251 s each on 16 vCPUs (AMD EPYC, Intel Xeon).", "rev-vdW-DF2 single point on a slab, with a search for lower electronic states, 3 runs (56 to 67 atoms): 19 to 218 s each on 16 vCPUs (AMD EPYC).", "r²SCAN+rVV10 single point on a slab, with a search for lower electronic states, 2 runs (56 to 67 atoms): 134 to 143 s each on 16 vCPUs (AMD EPYC).", "optB88-vdW single point on a slab, with a search for lower electronic states, 2 runs (56 to 67 atoms): 45 to 50 s each on 16 vCPUs (AMD EPYC, Intel Xeon).", "RPBE single point on a slab, with a search for lower electronic states, 2 runs (56 to 67 atoms): 35 to 65 s each on 16 vCPUs (AMD EPYC, Intel Xeon).", "rev-vdW-DF2 force constants of an adsorbate by finite differences in the DFT code, 2 runs (67 atoms): 367 to 561 s each on 16 vCPUs (AMD EPYC)."]}